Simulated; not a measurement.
{"formula": "FeRhIr2", "space_group": "C2/m", "property": "magnetic ground state among collinear orders", "method": {"name": "r²SCAN", "program": "dft", "known_error": "On metals of V to Ni other than oxides and halides in our tests, it told rightly whether a magnet has a net moment or is an antiferromagnet in 82 of 96, made strong magnets' net moments 14% too large on average, and gave moments to 13 of 22 that have no magnetic order. Its competing phases and elements may have used any of our builds. Put on one zero, their energies agreed within 0.13 meV per atom in nine of ten, but about one magnetic run in fifty ended in another state."}, "notes": ["The moments are spins alone, and a site's is that within a sphere whose radius is about 0.4 of its atom's shortest bond.", "The values with spin–orbit coupling rest on a further run, with no atom moved and the spins started along c. All the others leave it out.", "r²SCAN puts the magnetic metals Cr, Fe and Co too low in energy beside many of their compounds, so one that has been made can seem unstable, most of all where that element is among its competing phases.", "Plain r²SCAN's moments in the antiferromagnetic metals that we tested were about right where the measured ones are large, but 1 to 2 μB too high where those are about 2 μB or less. Plain r²SCAN also gives moments, small or large, to many metals that have no magnetic order."], "caution": "Some of these results are doubtful; see the notes after them.", "structure": {"cell": {"a": 8.886, "b": 2.703, "c": 4.642, "beta": 101.1}, "sites": [["Fe", "2a", 0, 0, 0], ["Rh", "2d", 0, 0.5, 0.5], ["Ir", "4i", 0.2533, 0, 0.7532]], "relaxed_in": "r²SCAN", "starting_structure": "a calculated one from the Alexandria database"}, "values": {"magnetic_order": "antiferromagnetic", "kind_of_order_is_decided_in_this_method": true, "net_moment_μB_per_formula_unit": 0.0, "site_moments_μB": {"Fe": [3.23, -3.23], "Rh": [0.12, -0.12], "Ir": [0.06, -0.06]}, "with_spin_orbit": {"sizes_of_spin_moments_μB": {"Fe": 3.22}}, "without_it_on_the_same_k_points": {"sizes_of_spin_moments_μB": {"Fe": 3.23}}, "list_of_orders": [{"order": "the ground state's order (spins opposed in none of the Fe–Fe pairs at 2.71 Å, half at 4.63 Å and all at 4.66 Å)", "energy_meV_per_magnetic_atom": -90}, {"order": "spins opposed in none of the Fe–Fe pairs at 2.71 Å, all at 4.63 Å and none at 4.66 Å", "energy_meV_per_magnetic_atom": -61}, {"order": "spins opposed in none of the Fe–Fe pairs at 2.71 Å, none at 4.63 Å and all at 4.66 Å", "energy_meV_per_magnetic_atom": -60}, {"order": "spins opposed in none of the Fe–Fe pairs at 2.71 Å, half at 4.63 Å and half at 4.66 Å", "energy_meV_per_magnetic_atom": -52}, {"order": "spins opposed in all of the Fe–Fe pairs at 2.71 Å, half at 4.63 Å and none at 4.66 Å", "energy_meV_per_magnetic_atom": -25}, {"order": "parallel spins", "energy_meV_per_magnetic_atom": 0}]}, "ground_state": {"method": "r²SCAN", "program": "dft", "energy_above_hull_meV_per_atom": 19}, "notes_on_the_results": {"notes": ["By their coarse meshes of k-points, the list's energies can be several meV off.", "Spins are parallel out to 2.70 Å, and opposed in 2/3 of the Fe–Fe pairs at 4.64 Å and in all at 5.37 Å. The spins form (1 0 −1) layers 2.2 Å apart, two up and two down.", "This is the lowest state found from 13 collinear starts. The list's distances and energies, per Fe, are from rougher runs with fewer k-points, on the structure relaxed from parallel spins. With the two compared states relaxed and with the full k-points, this state lies 91 meV per Fe below parallel spins. The list leaves out further states, from −52 up."]}}